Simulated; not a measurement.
{"formula": "BaBiO2(NO3)", "space_group": "Cm", "property": "band gap", "method": {"name": "HSE06, without phonons or spin–orbit coupling, but for the values that name the coupling", "program": "dft", "known_error": "In our tests on 150 semiconductors to which it gave 1 to 4 eV, HSE06 missed the measured gap by 0.3 eV on average, and was up to about 1 eV too narrow in ionic ones."}, "notes": ["HSE06's band edges were sought on its k-mesh, at points where the ground state's bands lie at or near their edges, and where its own levels pointed to a narrower gap. So a place that symmetry doesn't fix is usually taken from those bands, and is only rough.", "The change that spin–orbit coupling makes to the gap is from HSE06 made self-consistent with it.", "Coordinates of k are in the reciprocal axes of the conventional cell."], "caution": "The crystal's structure or ground state is in some doubt; see the notes after the results.", "values": {"band_gap_eV": 3.36, "gap_type": "indirect", "valence_top_at": "zone-boundary point k = (0, 0, 0.5)", "conduction_bottom_at": "Γ", "least_direct_gap_eV": 3.52, "least_direct_gap_at": "near k = (0, 0, 0.33)", "band_gap_with_spin_orbit_eV": 3.36, "least_direct_gap_with_spin_orbit_eV": 3.51}, "structure": {"cell": {"a": 5.741, "b": 15.435, "c": 6.007, "beta": 89.42}, "sites": [["Ba", "4b", 0, 0.1521, 0], ["Bi", "4b", 0.0066, 0.3138, 0.4985], ["N", "2a", 0.0237, 0, 0.5332], ["N", "2a", 0.5406, 0, 0.0296], ["O", "2a", -0.0719, 0, 0.7236], ["O", "2a", 0.7212, 0, 0.1454], ["O", "4b", 0.071, 0.0705, 0.4418], ["O", "4b", 0.2577, 0.2503, 0.7216], ["O", "4b", 0.2558, 0.2486, 0.2758], ["O", "4b", 0.4527, 0.0707, -0.0281]], "relaxed_in": "r²SCAN", "starting_structure": "a calculated one from the Materials Project"}, "ground_state": {"method": "r²SCAN", "program": "dft", "energy_above_hull_meV_per_atom": 0, "band_gap_eV": 2.46, "band_gap_with_spin_orbit_eV": 2.48, "magnetic_order": "none"}, "notes_on_the_results": {"notes": ["The remaining notes are on the crystal's structure and ground state.", "The crystal's relaxation moved far from the starting structure."]}, "run_times": {"this_property": ["HSE06 single point with band energies, 2 runs (16 atoms): 30 s (20 k-points, bands at 2 k-points) and 43 s (36 k-points, bands at 4 k-points) on 16 vCPUs (AMD EPYC).", "HSE06+SOC single point with band energies (16 atoms, 20 k-points, bands at 2 k-points): 3.6 min on 16 vCPUs (AMD EPYC).", "Together these used 77 vCPU-minutes."]}}